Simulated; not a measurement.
{"formula": "LiBaPuS3", "space_group": "P2_1/m", "property": "effective masses", "method": {"name": "r²SCAN+rVV10 without spin–orbit coupling or phonons, as the bare bands' conductivity masses, averaged over each edge's carriers at 300 K", "program": "The DFT code and BoltzTraP2 26.3.1", "known_error": "We have no test on magnets or on bands as narrow as its electrons', whose masses depend strongly on the functional, and whose real carriers often hop as small polarons."}, "notes": ["A carrier's mass is the harmonic mean over directions.", "The distance to the next band is the least at one k-point, among the states within 0.1 eV of the edge.", "A density-of-states mass is that of one band with both spins which would hold as many carriers.", "The moments are held in their order, which a real crystal may have lost at 300 K. Another order, even of nearly the same energy, can halve or double a heavy mass.", "In reality an actinide's 5f bands are much changed by spin–orbit coupling and by correlation, which are left out, so the figures for any edge that is made of them are only a rough guide.", "The remaining notes are on the crystal's structure and ground state.", "A partly filled 5f shell has several states in r²SCAN, and a calculation can end in one that is up to 0.1 eV per atom above the lowest, with another gap and another ranking of the magnetic orders.", "r²SCAN puts the filled 5f levels of plutonium too high and the empty ones too low, so the real gap may be much wider than r²SCAN's.", "The ground state's two gaps alone don't show whether spin–orbit coupling has inverted the bands.", "With spin–orbit coupling a gap in r²SCAN+rVV10 is usually too narrow, unless the bands are inverted, so it needn't be nearer the real one than the gap without.", "r²SCAN+rVV10 can choose the wrong magnetic order, or give one to a crystal that really has none."], "caution": "Some of these results are doubtful; see the notes after them.", "structure": {"cell": {"a": 8.564, "b": 4.146, "c": 8.847, "beta": 103.75}, "sites": [["Li", "2e", 0.0861, 0.25, 0.0907], ["Ba", "2e", 0.1886, 0.25, 0.7401], ["Pu", "2e", 0.6694, 0.25, 0.6626], ["S", "2e", 0.1169, 0.25, 0.366], ["S", "2e", 0.5546, 0.25, 0.3367], ["S", "2e", 0.8016, 0.25, 0.98]], "relaxed_in": "r²SCAN+rVV10", "starting_structure": "a calculated one from the Alexandria database"}, "values": {"electron_mass_mₑ": 4.1, "electron_masses_by_direction_mₑ": {"along b": 1.8, "along a": 6.8, "normal to the ab plane": 31}, "electron_density_of_states_mass_mₑ": 3.0, "effective_density_of_conduction_states_at_300_K_per_cm3": 1.3e+20, "conduction_bottom_at": "Γ", "distance_to_the_next_conduction_band_of_its_spin_eV": 0.0, "distance_to_the_conduction_bottom_of_the_other_spin_eV": 0.36, "hole_mass_mₑ": 0.89, "hole_masses_by_direction_mₑ": {"along b": 0.39, "along a": 1.4, "normal to the ab plane": 21}, "hole_density_of_states_mass_mₑ": 0.95, "effective_density_of_valence_states_at_300_K_per_cm3": 2.3e+19, "valence_top_at": "Γ", "distance_to_the_next_valence_band_of_its_spin_eV": 0.23, "distance_to_the_valence_top_of_the_other_spin_eV": 1.64}, "ground_state": {"method": "r²SCAN+rVV10", "program": "dft", "energy_above_hull_meV_per_atom": 12, "magnetic_order": "ferromagnetic", "kind_of_order_is_decided_in_this_method": false}, "notes_on_the_results": {"notes": ["The gap of these bands, 0.51 eV, is well under HSE06's, 1.44, so their edges may be other states than the real ones, or have other shapes.", "The remaining notes are on the crystal's structure and ground state.", "The ground state's moments on plutonium are the spins alone, without the orbital moments that spin–orbit coupling brings. The real moments on plutonium, and their order, may be quite different, or they may vanish.", "The magnetic order is undecided, since the lowest states are too close to rank with confidence.", "The gap depends on the order: in r²SCAN+rVV10 and on the same k-points, another state, with opposed spins and no net moment, has a gap that is 0.07 eV wider."]}, "run_times": {"this_property": ["r²SCAN+rVV10 single point with band energies, 6 runs (12 atoms, 140 k-points, spin-polarised): from 95 s (bands at 230 k-points) to 3.3 min (bands at 320 k-points) on 16 vCPUs (Intel Xeon), summing to 12 min.", "BoltzTraP2, band interpolation and Boltzmann transport (12 atoms, 11 bands, 795 irreducible k-points): 41 s on 4 vCPUs (AMD EPYC).", "Together these used 3.3 vCPU-hours."]}}